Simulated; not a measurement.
{"formula": "Ag2S", "space_group": "Cmcm", "property": "Bader charges", "method": {"name": "r²SCAN, with Bader's analysis of the density", "program": "our DFT code", "known_error": "In our tests on over 100 crystals, our DFT code's and VASP's mean charges of an element differed by 0.01 e in the median, and by about 0.3 e at most, in perchlorates, where our DFT code's match a calculation with all the electrons."}, "notes": ["A Bader charge is not an oxidation state: in a salt it's usually smaller, and in an alloy it also counts how the atoms share the space.", "Our own script averages the atoms' charges, and gives any maximum of the density on a bond between two like atoms of a non-metal or metalloid to those atoms.", "The remaining notes are on the crystal's structure and ground state.", "r²SCAN puts Cu's and Ag's filled d levels too high, so such a compound's gap is typically 0.6 to 1.1 eV too narrow, and can close."], "caution": "The crystal's structure or ground state is in some doubt; see the notes after the results.", "structure": {"cell": {"a": 4.76, "b": 6.963, "c": 7.379}, "sites": [["Ag", "4a", 0, 0, 0], ["Ag", "4c", 0, 0.387, 0.25], ["S", "4c", 0, 0.7751, 0.25]], "relaxed_in": "r²SCAN", "starting_structure": "a measured one from the Crystallography Open Database"}, "values": {"mean_charges_e": {"Ag": 0.36, "S": -0.72}, "mean_basin_volumes_Å3": {"Ag": 20.0, "S": 21.1}}, "ground_state": {"method": "r²SCAN", "program": "our DFT code", "energy_above_hull_meV_per_atom": 0, "magnetic_order": "none"}, "notes_on_the_results": {"notes": ["The remaining notes are on the crystal's structure and ground state.", "Its volume ends 8% larger than in the measured structure from which it began, which is beyond the usual error.", "The crystal's relaxation began in space group P2_1/c with 12 atoms in the primitive cell, and ended within 0.03 Å of the higher symmetry of space group Cmcm.", "Only estimates put some other structures of this formula higher, so one may still be lower. They rest partly on a stored DFT result in our DFT code's r²SCAN+rVV10, shifted by a fit to the scale of our DFT code's r²SCAN, and partly on a structure that a learned potential relaxed, and DFT didn't."]}, "run_times": {"this_property": ["Our DFT code, r²SCAN single point with Bader charges (6 atoms, 405 k-points): 8 s on 4 vCPUs (AMD EPYC)."]}}